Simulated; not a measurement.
{"formula": "Pd5Au6Bi", "space_group": "Immm", "property": "Mössbauer parameters", "of": {"nucleus": "197Au"}, "method": {"name": "r²SCAN", "program": "dft", "known_error": "Those of linear gold(I) were 11 to 38% too small, and those of square-planar gold(III) up to 1.9 mm/s off, most of all where the measured one is near zero."}, "notes": ["Spin–orbit coupling is left out, which can move the gradients at and beside Au and Bi. In our tests it moved some heavy elements' by next to nothing, and Bi's in Bi₂Se₃ by over half."], "values": {"sites": {"Au1": {"isomer_shift_mm_per_s": null, "quadrupole_splitting_mm_per_s": -0.57, "Vzz_1e21_V_per_m2": -5.37, "asymmetry": 0.23, "Vzz_axis": "along c"}, "Au2": {"isomer_shift_mm_per_s": null, "quadrupole_splitting_mm_per_s": 0.76, "Vzz_1e21_V_per_m2": 7.15, "asymmetry": 0.02, "Vzz_axis": "along its bonds to Bi and Pd"}}}, "structure": {"cell": {"a": 4.174, "b": 8.155, "c": 12.086}, "sites": [["Pd", "2a", 0, 0, 0], ["Pd", "4i", 0, 0, 0.3446], ["Pd", "4j", 0.5, 0, 0.1769], ["Au", "4h", 0, 0.2773, 0.5], ["Au", "8l", 0, 0.234, 0.1711], ["Bi", "2d", 0.5, 0, 0.5]], "relaxed_in": "r²SCAN", "starting_structure": "a calculated one from the Alexandria database"}, "ground_state": {"method": "r²SCAN", "program": "dft", "energy_above_hull_meV_per_atom": 46, "magnetic_order": "none"}, "notes_on_the_results": {"notes": ["The parameters are for atoms at rest. Velocities are for the γ ray of 77.3 keV. The splitting has the sign of eQVzz, for the ground level's tabulated quadrupole moment Q of +547 mb (Stone, IAEA, INDC(NDS)-0833, 2021). A site's number counts its element's sites in the structure's order.", "At Au1 the isomer shift comes out as +0.48 mm/s.", "At Au2 the isomer shift comes out as +0.36 mm/s.", "By Löwdin's projections in the DFT code, Au1's d orbitals hold 9.75 electrons, and dxy + dx²−y² − (dxz + dyz)/2 − dz² is −0.02, with z along the axis of Vzz; Au2's d orbitals hold 9.74 electrons, and dxy + dx²−y² − (dxz + dyz)/2 − dz² is +0.01, with z along the axis of Vzz. These counts move charge from anions to cations, so they compare only between sites with like neighbours, and to about 0.03 electron. A positive imbalance makes Vzz more positive, but uneven p orbitals, which aren't counted, often outweigh it.", "The isomer shift is against a source in Pt, from the density at the nucleus by a straight line that is fitted to the measured shifts of 12 sites. It misses those by nearly a fifth of their range, so the shift isn't given as a value."]}, "run_times": {"this_property": ["r²SCAN single point with electric field gradients (12 atoms, 1,080 k-points): 3.4 min on 4 vCPUs (Intel Xeon).", "r²SCAN single point with electric field gradients on a coarser k-mesh as a check (12 atoms, 432 k-points): 86 s on 4 vCPUs (Intel Xeon).", "r²SCAN single point (12 atoms, 432 k-points): 38 s on 4 vCPUs (AMD EPYC).", "Together these used 22 vCPU-minutes."]}}